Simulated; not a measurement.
{"formula": "BaMg6Sn6", "space_group": "Immm", "property": "plasma frequency and Fermi velocity", "method": {"name": "r²SCAN", "program": "The DFT code and BoltzTraP2 26.3.1", "known_error": "In our tests on 28 metals, its plasma frequencies missed the measured ones by 13% in the median and were mostly too high, most of all in the magnets Fe and FeSn, at 1.7 and 2.6 times the measured."}, "notes": ["BoltzTraP2 interpolated the bands from 2178 irreducible k-points. The sums over the Fermi surface are at 300 K, without spin–orbit coupling. The plasma frequency is Drude's, unscreened. All electrons are taken to have one mean free path λ, which isn't calculated. Correlations that make electrons heavier are left out.", "The remaining notes are on the crystal's structure and ground state.", "r²SCAN puts grey tin, the reference for Sn, about 0.1 eV per atom too far below white tin, the metal (against the real difference in Mehl et al., arXiv:2010.07168). So a metal's formation energy can be about 0.1 eV too high for each Sn atom, as our fit to measured intermetallics also finds, with a wide scatter. That changes its energy above the hull only where elemental Sn is a competing phase."], "structure": {"cell": {"a": 6.268, "b": 9.557, "c": 11.165}, "sites": [["Ba", "2a", 0, 0, 0], ["Mg", "4h", 0, 0.2285, 0.5], ["Mg", "8k", 0.25, 0.25, 0.25], ["Sn", "4g", 0, 0.3501, 0], ["Sn", "4i", 0, 0, 0.3178], ["Sn", "4j", 0.5, 0, 0.1571]], "relaxed_in": "r²SCAN", "starting_structure": "a calculated one from the Alexandria database"}, "values": {"plasma_frequency_eV": 3.95, "rms_fermi_velocity_1e5_m_per_s": 5.89, "resistivity_times_mean_free_path_1e-16_ohm_m2": 20.1, "lowest_plasma_frequency_eV": 2.9, "highest_plasma_frequency_eV": 4.72, "resistivity_times_mean_free_path_along_best_axis_1e-16_ohm_m2": 14.5, "resistivity_times_mean_free_path_along_worst_axis_1e-16_ohm_m2": 33.4}, "ground_state": {"method": "r²SCAN", "program": "dft", "energy_above_hull_meV_per_atom": 138, "magnetic_order": "none"}, "notes_on_the_results": {"notes": ["The plasma frequency is 4.72 eV along a, 4.02 along c and 2.90 along b, with a root mean square of 3.95. On their own k-mesh, these sums have 0.44 states per eV and atom at the Fermi level.", "The resistivity times λ is 14.5 × 10⁻¹⁶ Ω m² along a, 19.9 along c and 33.4 along b, with a harmonic mean of 20.1."]}, "run_times": {"this_property": ["r²SCAN single point with band energies, 10 runs (13 atoms, 144 k-points): from 7 s (bands at 51 k-points) to 86 s (bands at 1,089 k-points) on 16 vCPUs, summing to 8.5 min.", "BoltzTraP2, band interpolation and Boltzmann transport, 5 runs (13 atoms, 8 bands): from 4 s (51 irreducible k-points) to 36 s (2,178 irreducible k-points) on 4 vCPUs (AMD EPYC), summing to 58 s.", "Together these used 2.3 vCPU-hours."]}}